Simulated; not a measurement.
{"material": "amorphous Si₅₆Al₂₂Zr₂₂ oxynitride with 22% N", "nominal_atomic_percent": {"Al": 8.14, "N": 13.86, "O": 49.14, "Si": 20.72, "Zr": 8.14}, "how_its_cells_were_made": "The learned potential PET-MAD-S 1.6 cooled 6 melts of about 100 atoms (starting temperature 3900 to 4300 K) at 86 to 95 K/ps, with its pressure corrected to DFT's, to 45% of their starting temperature, and then to 300 K in a few ps. VASP, in r²SCAN+rVV10 without spin, then relaxed each glass's atoms and volume at 0 K. Springs kept the hot anions from pairing. So fast a quench leaves more disorder than a real glass has, and the composition may really crystallise or unmix.", "cell": "Number 3 of 6. One cell's values scatter about the glass's.", "atoms_in_the_cell": {"Al": 8, "N": 14, "O": 51, "Si": 21, "Zr": 9}, "structure": {"method": "A learned potential's quench, last relaxed in r²SCAN+rVV10 by our DFT code.", "cubic_cell_side_angstrom": 10.744, "positions_angstrom": {"Al": [[9.07, 1.91, 9.18], [10.1, 9.81, 3.64], [4.16, 1.59, 9.99], [2.37, 5.83, 1.36], [1.54, 6.33, 6.68], [8.34, 3.19, 1.11], [8.28, 1.8, 5.99], [5.56, 3.07, 2.15]], "N": [[10.01, 2.28, 1.54], [4.6, 8.95, 2.36], [10.32, 7.35, 9.52], [0.21, 3.34, 4.1], [6.57, 7.39, 1.64], [9.24, 3.41, 6.34], [8.87, 10.53, 2.27], [6.42, 10.63, 3.49], [8.59, 0.7, 10.46], [8.11, 8.02, 6.8], [0.43, 0.63, 3.49], [10.39, 9.7, 5.55], [8.68, 1.69, 4.17], [2.21, 1.46, 10.3]], "O": [[9.25, 5.5, 8.16], [3.35, 6.36, 6.25], [0.74, 0.11, 8.62], [8.55, 8.8, 10.65], [5.22, 4.23, 5.43], [8.51, 8.78, 4.25], [2.77, 4.33, 4.28], [7.72, 5.57, 5.94], [3.78, 8.32, 8.01], [8.01, 3.19, 10.07], [2.17, 10.69, 6.45], [7.6, 4.69, 1.53], [0.2, 10.4, 0.48], [7.17, 2.13, 2.0], [2.57, 10.54, 1.93], [2.34, 9.4, 10.09], [1.27, 5.53, 8.22], [7.86, 10.58, 6.13], [3.28, 0.49, 4.11], [4.88, 10.34, 6.23], [6.26, 9.98, 0.62], [5.85, 1.9, 9.04], [1.25, 8.03, 6.91], [2.14, 8.88, 4.6], [1.07, 2.93, 6.62], [9.17, 6.72, 1.52], [1.61, 7.33, 0.95], [7.02, 4.11, 7.9], [2.18, 2.37, 2.51], [0.45, 5.41, 5.7], [4.37, 10.69, 9.11], [6.05, 7.21, 4.8], [7.49, 6.31, 10.13], [2.92, 4.64, 0.13], [4.75, 1.87, 0.98], [1.27, 4.61, 2.01], [6.45, 1.97, 6.02], [3.15, 6.56, 2.78], [10.73, 2.5, 9.28], [8.16, 1.49, 7.8], [5.04, 4.66, 2.56], [4.64, 8.2, 10.38], [7.09, 9.71, 8.86], [3.46, 3.05, 8.87], [5.83, 6.83, 7.34], [5.45, 4.16, 10.11], [3.95, 5.79, 8.74], [5.11, 2.24, 3.68], [0.31, 8.69, 2.65], [0.05, 4.8, 10.39], [3.88, 1.96, 6.09]], "Si": [[3.78, 9.17, 9.37], [7.73, 0.84, 3.06], [3.91, 4.45, 9.59], [0.02, 3.85, 5.73], [8.35, 4.6, 7.08], [10.17, 2.01, 3.42], [7.6, 10.09, 10.38], [7.69, 6.24, 1.01], [10.68, 5.76, 9.07], [6.59, 3.36, 9.24], [8.79, 9.25, 5.85], [1.22, 9.28, 5.93], [3.58, 0.38, 5.73], [6.96, 6.96, 6.17], [1.39, 10.71, 10.11], [1.65, 3.74, 3.34], [9.65, 0.58, 1.02], [1.98, 0.81, 3.04], [4.23, 6.82, 7.55], [5.47, 8.48, 0.98], [5.17, 2.65, 5.28]], "Zr": [[8.4, 7.59, 8.92], [6.32, 0.34, 7.53], [6.69, 8.56, 3.4], [1.64, 1.82, 8.07], [4.77, 0.28, 2.42], [1.0, 3.18, 0.32], [4.38, 5.54, 4.17], [10.38, 8.03, 0.76], [2.38, 8.47, 2.67]]}}, "density": {"method": "The volume that VASP's r²SCAN+rVV10 gave after the learned potential's quench.", "known_error": "It was 4% from the measured density (root mean square) in 45 oxide glasses and dense films.", "g_per_cm3": 3.53}, "thermal_conductivity": {"method": "Calculated by the harmonic theory of Allen and Feldman, in r²SCAN+rVV10 without spin, by our plane-wave PAW DFT code. That relaxed the cell's atoms again at its volume, to 0.003 eV/Å, and found its force constants by perturbation theory, at 500 eV and Γ. They were interpolated to 4×4×4 wavevectors, with the long-ranged forces of the Born charges. A mode's diffusivity sums its couplings to the others by the heat flux, and we gave that sum's delta function a Gaussian's standard deviation of 1.4 meV, which is four spacings of the lower half of the modes. The modes have Bose–Einstein statistics, and the structure is frozen at every temperature. Anharmonicity, the long free paths of sound waves, any electrons' heat and a film's interfaces are left out.", "known_error": "It usually reads low, and it failed its check on films. For about 55 bulk oxide glasses at room temperature, it gave a median 0.8 of the measured value, and 0.65 to 1.1 for eight in ten. About a quarter of those were measured as diffusivities, which we multiplied by our own heat capacities. For 19 oxide and nitride films the median was 0.8 too, but that range was 0.5 to 1.6, and it predicted the changes between one laboratory's films no better than assuming none. In–Zn and In–Ga–Zn oxides read 0.45 to 0.75, and no oxide of Hf or Zr could be checked. Other temperatures are nearly unchecked, and the cold values can be much lower still, as Si₃N₄'s was at 100 K.", "at_300_k_w_per_m_k": 0.953, "along_x_y_and_z_at_300_k_w_per_m_k": [1.05, 0.963, 0.847], "by_temperature_w_per_m_k": {"100 K": 0.405, "150 K": 0.607, "200 K": 0.758, "250 K": 0.87, "300 K": 0.953, "400 K": 1.06, "500 K": 1.13, "600 K": 1.17}}, "dielectric_response": {"method": "Perturbation theory in r²SCAN+rVV10 by our DFT code, on a shifted 2×2×2 mesh, with the ions' part from the harmonic modes at Γ. One soft mode can dominate that part in a cell.", "known_error": "These weren't themselves checked against measurements. In 356 oxide cells both constants were a median 2% above those of a method in VASP, whose static constant erred by about 25% against measured oxides. That one was 1.6 to 1.8 times too high for five of nine films with much La or Zr, and only 0.4 to 0.6 of the four highest measured constants, those of Nb₂O₅, SrTa₂O₆, LaLuO₃ and a bismuth borate.", "electronic_dielectric_constant": 3.4, "static_dielectric_constant": 9.05, "mean_born_charges_e": {"Al": 2.88, "N": -2.35, "O": -1.99, "Si": 3.34, "Zr": 4.58}}, "run_times": ["r²SCAN+rVV10 relaxation, perturbation theory with a field and Allen–Feldman sums in our DFT code (103 atoms): 431 s on 16 vCPUs (AMD EPYC)."]}